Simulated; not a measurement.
{"formula": "Cr2MnAuN", "space_group": "Pmm2", "property": "magnetic moments under pressure", "method": {"name": "r²SCAN, from cells of slightly less and more volume with the shape and atoms relaxed, at 0 K", "program": "dft", "known_error": "In our tests of r²SCAN on three strongly magnetic metals, the net moment's fall with pressure was within 12% of the measured one in two of them, but three times too small in YFe₂, and in 29 crystals whose d ln m/d ln V was 1 or more, another meta-GGA found no magnetic order in half, and typically differed by a factor of two in the rest."}, "notes": ["r²SCAN can give V, Cr or Mn moments that are too large, or that the real metal lacks, and may then make it far too soft. In one test, on ten metals in which a third or more of the atoms were of those elements and had at least 1 μB, three bulk moduli were 24 to 43% below the measured ones, and the rest within 18%.", "The values leave out spin–orbit coupling.", "The remaining notes are on the crystal's structure and ground state.", "r²SCAN can give a metal moments that are too large, or that the real one lacks, and can choose the wrong order.", "r²SCAN's large moments on Cr made several metals' volumes over 5% too large in our tests.", "r²SCAN puts the magnetic metals Cr, Fe and Co too low in energy beside many of their compounds, so this crystal's energy above the hull may be too high."], "structure": {"cell": {"a": 3.999, "b": 4.029, "c": 4.034}, "sites": [["Cr", "1a", 0, 0, 0], ["Cr", "1c", 0.5, 0, 0.4656], ["Mn", "1b", 0, 0.5, 0.5232], ["Au", "1d", 0.5, 0.5, 0.994], ["N", "1a", 0, 0, 0.5036]], "relaxed_in": "r²SCAN", "starting_structure": "a calculated one from the Alexandria database"}, "values": {"log_moment_slope_with_log_volume": 0.74, "hydrostatic_bulk_modulus_GPa": 143}, "ground_state": {"method": "r²SCAN", "program": "dft", "energy_above_hull_meV_per_atom": 12, "magnetic_order": "antiferromagnetic"}, "notes_on_the_results": {"notes": ["With 2% less and more volume (steps of 0.02 in ln V), and the shape and atoms relaxed, in the same magnetic order, the pressure changes by +2.99 and −2.72 GPa, which is a bulk modulus of 143 GPa. Each 1% of volume changes a by 0.30%, b by 0.36% and c by 0.34%.", "The integral of the spin density's size, which is 2.14 μB per atom, changes by −1.50% when squeezed and by +1.45% when stretched, so d ln m/d ln V is 0.74.", "The remaining notes are on the crystal's structure and ground state.", "The crystal's relaxation began in space group P4/mmm with 5 atoms in the primitive cell, and didn't keep that symmetry."]}, "run_times": {"this_property": ["r²SCAN relaxation in a fixed cell, 6 runs (10 atoms, 648 k-points, spin-polarised): from 44 s (5 steps) to 2.3 min (3 steps) on 16 vCPUs, summing to 7.8 min."]}}